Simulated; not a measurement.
{"formula": "Na3P4", "space_group": "R-3c", "property": "electric field gradients and quadrupole couplings", "method": {"name": "r²SCAN", "program": "dft", "known_error": "In our tests on 74 crystals, 83 quadrupole couplings of various elements lay typically 10% from the measured ones, and within 25% four times in five, though small ones can be far off."}, "notes": ["The gradients are for atoms at rest. Vzz is the tensor's principal value of largest size. A coupling is the size of eQVzz/h, for the isotope's tabulated quadrupole moment Q (Stone, IAEA, INDC(NDS)-0833, 2021). A site's number counts its element's sites in the structure's order.", "The remaining notes are on the crystal's structure and ground state.", "The gap in r²SCAN is typically 20 to 30% too narrow, by our tests."], "values": {"sites": {"Na": {"Vzz_1e21_V_per_m2": 0.75, "asymmetry": 0.51, "Vzz_axis": "at 85° to its shortest bond (to P)", "isotope": "23Na", "quadrupole_coupling_size_MHz": 1.88, "highest_NQR_line_MHz": 0.98}, "P1": {"Vzz_1e21_V_per_m2": -8.29, "asymmetry": 0.0}, "P2": {"Vzz_1e21_V_per_m2": -10.3, "asymmetry": 0.75}}}, "structure": {"cell": {"a": 8.431, "c": 31.936}, "sites": [["Na", "36f", -0.0003, 0.3973, 0.3677], ["P", "12c", 0, 0, 0.0863], ["P", "36f", 0.0195, 0.2574, 0.8902]], "relaxed_in": "r²SCAN", "starting_structure": "a calculated one from the Open Quantum Materials Database"}, "ground_state": {"method": "r²SCAN", "program": "dft", "energy_above_hull_meV_per_atom": 44, "magnetic_order": "none"}, "run_times": {"this_property": ["r²SCAN single point with electric field gradients (28 atoms, 108 k-points): 10 s on 16 vCPUs (Intel Xeon)."]}}